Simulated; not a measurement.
{"formula": "Cr2GeS4", "space_group": "Fd-3m", "property": "surface energy and work function", "of": {"face": "(1 1 0)", "terminations": ["half a plane of S, with Cr at 0.21 Å beneath it as cut", "half a plane of S, with CrGeS2 at 1.61 Å beneath it as cut"]}, "method": {"name": "r²SCAN on a slab", "program": "dft", "known_error": "In our r²SCAN tests on four faces of Fe and Ni, work functions were 0.25 to 1.0 eV too low, and Fe's mean surface energy matched measurement; other magnets' are untested."}, "notes": ["The slab was started in the crystal's magnetic order, and no other was tried at the face.", "The surface stress is rough: in our test on one face of a metal, it went from 0.8 to 1.9 N/m with the mesh and the thickness.", "The moments are sizes, for each element's outermost atoms, however deep those lie. Each is within a sphere whose radius is about 0.4 of its atom's shortest bond, so a change in that bond at the face changes the value by that alone.", "The cut leaves half of one plane on each side, and a face that ends in a whole plane can have very different values.", "The cut breaks 9.4 Cr–S (2.43 Å) and 4.0 Ge–S (2.48 Å) bonds per nm², for the two new faces together.", "The slab's two sides differ, so its energy and stress are their means, and any pair of numbers is in the order of the terminations.", "The slab is bare and stoichiometric. A learned potential (PET-OMat) chose its cut and starting positions, from which r²SCAN relaxed it, with its middle held. A reconstruction may have been missed, and no other thickness was tried.", "The remaining notes are on the crystal's structure and ground state.", "Without a U, r²SCAN can turn an insulating sulfide or selenide with moments into a metal, as r²SCAN did GaV₄S₈ in our tests, though most such metals had no gap in HSE06 either.", "r²SCAN can give a metal moments that are too large, or that the real one lacks, and can choose the wrong order."], "values": {"mean_surface_energy_J_per_m2": 0.61, "work_function_eV": [4.53, 5.36], "mean_tensile_surface_stress_averaged_over_directions_N_per_m": 1.0, "outer_atoms_move_out_from_slab_middle_A": [{"S": -0.2}, {"S": -0.22}], "moment_within_spheres_of_topmost_atoms_μB": [{"Cr": 3.16}, {"Cr": 2.66}], "their_moment_within_spheres_in_the_crystal_μB": [{"Cr": 2.9}, {"Cr": 2.9}]}, "structure": {"origin_choice": 2, "cell": {"a": 10.28}, "sites": [["Cr", "16c", 0, 0, 0], ["Ge", "8b", 0.375, 0.375, 0.375], ["S", "32e", 0.2356, 0.2356, 0.2356]], "relaxed_in": "r²SCAN", "starting_structure": "a calculated one from the Open Quantum Materials Database", "slab": {"atoms": 42, "thickness_A": 10.9, "surface_cell": {"a": 7.27, "b": 10.28, "gamma": 90.0}}}, "ground_state": {"method": "r²SCAN", "program": "dft", "energy_above_hull_meV_per_atom": 86, "magnetic_order": "ferromagnetic"}, "notes_on_the_results": {"notes": ["Another cut of this face gives 0.6 J/m², as the mean of its two sides.", "Another cut of this face gives 0.6 J/m²."]}, "run_times": {"this_property": ["The learned potential PET-OMat, first guess at the structure, which DFT may not use (14 atoms): 15 s on 4 vCPUs (AMD EPYC).", "The learned potential PET-OMat, screening and relaxations of candidate slabs, 3 runs (at most 96 atoms): from 2.1 min (1 face) to 6.0 min (7 faces) on 16 vCPUs, summing to 11 min.", "r²SCAN relaxation in a fixed cell, 5 runs (spin-polarised, cell with vacuum): from 78 s to 4.7 min (both of those: 42 atoms, 20 k-points, 7 steps) on 16 vCPUs, summing to 13 min.", "r²SCAN single point, 8 runs (spin-polarised): from 69 s (42 atoms, 48 k-points, cell with vacuum) to 5.0 min (28 atoms, 416 k-points) on 16 vCPUs, summing to 19 min.", "Together these used 12 vCPU-hours.", "These runs were for 5 cuts of its faces together."]}}